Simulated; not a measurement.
{"formula": "PbGaNbO5", "space_group": "C2/c", "property": "refractive index and optical absorption", "method": {"name": "r²SCAN by independent particles, moved to HSE06's gap, without excitons, local fields, phonons or spin–orbit coupling", "program": "dft", "known_error": "In our tests on 54 crystals with direct gaps over 1.2 eV, it missed the refractive index measured below the gap by 3% on average, while Abbe numbers were about a quarter too high, and absorption near the edge was often only half the measured."}, "notes": ["If p, d or f levels of Pb form a band edge, spin–orbit coupling mixes them, which can brighten a weak or forbidden transition, though not one that parity forbids, and can shrink the spread between polarisations.", "The onsets share the error of HSE06's gap. In our tests on 25 oxides of early transition metals to which it gave 2 to 4 eV, HSE06 missed the measured gap, mostly an edge of absorption, by 0.4 eV on average, and was usually too wide.", "The remaining notes are on the crystal's structure and ground state.", "The gap in r²SCAN is typically 20 to 30% too narrow, by our tests."], "structure": {"cell": {"a": 6.975, "b": 9.291, "c": 7.516, "beta": 114.36}, "sites": [["Pb", "4e", 0, 0.3269, 0.25], ["Ga", "4e", 0, 0.6855, 0.25], ["Nb", "4a", 0, 0, 0], ["O", "4e", 0, 0.0615, 0.25], ["O", "8f", 0.0953, 0.2008, 0.6015], ["O", "8f", 0.2044, 0.4377, 0.9115]], "relaxed_in": "r²SCAN", "starting_structure": "a calculated one from the Alexandria database"}, "values": {"refractive_index_at_long_wavelengths": 2.22, "electronic_permittivity": 4.94, "refractive_index_at_589_nm": 2.31, "refractive_index_at_589_nm_by_polarisation": {"at 17° from c": 2.27, "along b": 2.3, "at 42° from a": 2.35}, "birefringence_at_long_wavelengths": 0.072, "birefringence_at_589_nm": 0.082, "abbe_number": 19, "onset_of_direct_absorption_at_1_per_μm_eV": 3.74, "onset_above_band_gap_eV": 0.32, "onset_of_direct_absorption_at_10_per_μm_eV": 4.18, "direct_absorption_at_589_nm_per_μm": 0, "efficiency_of_an_ideal_solar_cell_0.5_μm_thick_by_direct_absorption_percent": 0.6}, "ground_state": {"method": "r²SCAN", "program": "dft", "energy_above_hull_meV_per_atom": 24, "magnetic_order": "none"}, "notes_on_the_results": {"notes": ["Every transition is moved up by 0.76 eV, which makes the least direct gap 3.42 eV, as in HSE06. That is also its band gap.", "The transition across r²SCAN's least direct gap, at Γ, is forbidden or nearly so: its Kane energy 2|p|²/m is under 0.01 eV. The first transition at that point whose mean Kane energy is 1 eV or more lies 1.14 eV higher.", "Direct absorption that is under 1 per μm, but can still matter in a thick piece, begins at the least direct gap of 3.42 eV.", "Some polarisation reaches 1 per μm at 3.56 eV, and at 3.95 eV all of them do, a spread of 0.39 eV. The first polarisation lies at 9° from c and the last along b, 90° apart.", "Up to 10 eV, the mean ε₂, smoothed by 0.1 eV, has peaks of 8.4 at 5.6 eV and 4.9 at 8.0 eV."]}, "run_times": {"this_property": ["HSE06 single point with band energies (16 atoms, 45 k-points, bands at 7 k-points): 27 s on 16 vCPUs (Intel Xeon).", "r²SCAN single point with independent-particle optics (16 atoms, 84 k-points, 128 bands, k·p interpolation between the k-points): 93 s on 4 vCPUs (Intel Xeon).", "r²SCAN single point with independent-particle optics (16 atoms, 84 k-points, 1 k-point for the optics, 36 empty bands): 38 s on 4 vCPUs (Intel Xeon).", "Together these used 16 vCPU-minutes."]}}